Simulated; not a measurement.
{"step": "Al(CH3)2F* → Al(CH3)2* + F*", "face": "Mo(110)", "about": "Part of a network of reactions for the thermal atomic layer deposition of Mo on itself. The slab was cut from the crystal at rev-vdW-DF2's lattice (a = 3.149 Å), and is 6.7 Å thick, with its lowest 50% of atoms held. In rev-vdW-DF2's tests of this slab with Cl, CO and an adatom, a finer k-mesh than the energies' moved an energy of adsorption by up to 0.03 eV (1.5%), a wider cell (where the site was the same) by 0.02 eV (0.8%), and more held layers by 0.02 eV (0.9%), where the percentages are of those energies' mean size. ", "method": "Plane-wave PAW DFT in our DFT code. rev-vdW-DF2 made the structures and vibrations, from starts that learned potentials proposed, and r²SCAN+rVV10, optB88-vdW and RPBE are single points on those structures. optB88-vdW is close kin to rev-vdW-DF2, so their agreement shows little, and RPBE has no dispersion, so it binds large fragments too weakly. A star marks what is adsorbed. Each fragment is alone in its cell on a clean face, where a film that grows is crowded and rough. Energies are electronic, with no zero-point energy unless they say so. The slab is Mo64, with its lowest 32 atoms held, in a cell of 1.12 nm² by 25 Å, with a dipole correction. Its k-mesh is 2×2 shifted for structures and 3×3 for energies, which are extrapolated from a Gaussian smearing of 0.2 eV. Each energy had a search for lower electronic states. rev-vdW-DF2's also tested for a magnet, and the other methods have spin only where it found one. Wavenumbers are with the slab held still, so by the reduced mass the stretch of a bond to one of its atoms is too low, by up to about half where that atom is much the lighter. Reactants and products are each at their lowest found, and apart, from runs that aren't among those timed here. Free molecules and solids were relaxed in rev-vdW-DF2 too, in cells and meshes of their own, and each method has one cutoff for them and the slab. Atoms count as bonded within 1.22 times the sum of their covalent radii plus 0.1 Å, and hollows of different stacking aren't told apart.", "search": "The learned potential PET-MAD began 18 scans and 40 guesses with the bonds half made, and refined the lowest, which it also tried at 24 other places. Another learned potential climbed from 32 copies of the lowest tops. DFT tried 3 of the lowest paths, and a lower one may exist. Moves between sites and conformers are taken to be faster than the step. One calculator jumped between all these structures, which is the likely cause of any warning on its trajectory's energy.", "known_errors": ["Against 15 barriers of small molecules on Ru, Rh, Ir and NiAl, derived from measurements (three are those of functionals that match molecular beams, one of them RPBE), the mean absolute error was 0.41 eV (46% of the mean size) in rev-vdW-DF2, 0.50 (55%) in r²SCAN+rVV10, 0.35 (39%) in optB88-vdW and 0.16 (18%) in RPBE. On average rev-vdW-DF2 put the 7 from the gas 0.56 eV (77%) too low, the 5 splittings on the surface 0.29 eV (31%) too low and the 3 recombinations 0.28 eV (22%) too high. In rev-vdW-DF2, 29 differences between them of over 0.2 eV (0.87 on average) were 58% off, and 86% had the right sign. So rev-vdW-DF2 missed our pass mark (0.2 eV and 25%, with differences under 50% off and 85% right in sign). RPBE met it. Trends between faces are barely tested. No measured case had a halogen, a precursor or a large ligand, or was on Mo or a silicide.", "In all 26 whole reactions that were checked against tabulated enthalpies (of metal halides, carbonyls and RuO₄), all four methods put the way from the gaseous precursor to the film too far uphill, by a mean 1.6 to 1.9 eV a molecule (47% to 57% of the mean size). Their spread doesn't show this error, and how it's shared among the steps is unknown.", "A random 162 steps were searched again on PET-MAD alone, about three times as hard and from another seed. In rev-vdW-DF2 its top was over 0.1 eV lower (about 14% of a typical barrier) in 24, and that much higher in 11. Only 10 of the lower ones were converged saddles that lead to the products, and those were at most 0.5 eV lower.", "As a test of the program alone, VASP made r²SCAN+rVV10 single points on the same structures for 1099 steps of smaller fragments without spin. Its barriers differed from our DFT code's by a mean 0.004 eV (0.6% of their mean size), and by at most 0.03."], "outcome": "The top is a saddle that was converged on DFT's forces, with a negative curvature along its mode. DFT relaxations from its two sides gave the structures before and after it. Those could stop at 0.05 eV/Å, so either may be a shelf and no true minimum.", "top_above_the_reactants_eV": {"rev-vdW-DF2": 0.54, "r²SCAN+rVV10": 0.54, "optB88-vdW": 0.56, "RPBE": 0.58, "range": "0.04 eV, 7% of their mean size (0.02 eV without RPBE)"}, "top_above_the_free_molecule_eV": {"rev-vdW-DF2": -1.2, "r²SCAN+rVV10": -1.51, "optB88-vdW": -1.19, "RPBE": -0.24, "range": "1.27 eV, 123% of their mean size (0.32 eV without RPBE)", "signs": "agree"}, "reaction_energy_eV": {"rev-vdW-DF2": 0.4, "r²SCAN+rVV10": 0.38, "optB88-vdW": 0.43, "RPBE": 0.42, "range": "0.05 eV, 12% of their mean size (0.05 eV without RPBE)", "signs": "agree"}, "rates": {"about": "By transition-state theory, at kT/h over the highest in free energy of the top and the two sides, with no tunnelling, diffusion or count of equivalent paths. Where two fragments meet, a constant is per site, and is to be multiplied by both coverages. The adsorbate's atoms vibrate harmonically on a rigid slab, with imaginary modes and those under 50 cm⁻¹ raised to that, which understates the entropy of what is loosely bound.", "°C": [200, 300, 400], "forward": {"rev-vdW-DF2_zero_point_change_to_the_top_eV": -0.03, "rev-vdW-DF2_prefactor_over_the_top_at_300_°C_per_s": "1.3e+13", "log10_rate_constant_per_s": {"rev-vdW-DF2": [7.6, 8.6, 9.3], "r²SCAN+rVV10": [7.6, 8.6, 9.3], "optB88-vdW": [7.4, 8.4, 9.2], "RPBE": [7.2, 8.3, 9.0], "range": [0.4, 0.3, 0.3], "range_without_RPBE": [0.2, 0.2, 0.1]}}, "backward": {"rev-vdW-DF2_zero_point_change_to_the_top_eV": -0.01, "rev-vdW-DF2_prefactor_over_the_top_at_300_°C_per_s": "3.2e+12", "log10_rate_constant_per_s": {"rev-vdW-DF2": [11.1, 11.3, 11.5], "r²SCAN+rVV10": [10.9, 11.2, 11.4], "optB88-vdW": [11.2, 11.5, 11.6], "RPBE": [10.9, 11.2, 11.4], "range": [0.3, 0.3, 0.2], "range_without_RPBE": [0.3, 0.3, 0.2]}}, "from_the_gas": {"about": "Of an ideal gas that is trapped at every collision, and then either leaves or takes this step, on 15 sites a nm².", "collisions_per_site_and_s_at_10_Pa": [9300.0, 8400.0, 7800.0], "log10_chance_per_collision": {"rev-vdW-DF2": [0.0, 0.0, 0.0], "r²SCAN+rVV10": [0.0, 0.0, 0.0], "optB88-vdW": [0.0, 0.0, 0.0], "RPBE": [-2.5, -2.8, -3.0], "range": [2.5, 2.8, 3.0], "range_without_RPBE": [0.0, 0.0, 0.0]}}}, "in_rev-vdW-DF2": {"apart": {"Al(CH3)2F*": "Al to 3 Mo; C to 1 Mo; F to 1 Mo", "Al(CH3)2*": "Al to 4 Mo; C to 1 Mo", "F*": "F to 3 Mo"}, "along_the_path": {"before": {"eV_against_the_top_on_the_structures_mesh": -0.48, "parting_Al1–F10_Å": 1.8, "bonded": "Al to 3 Mo; C to 1 Mo; F to 1 Mo"}, "top": {"eV_against_the_top_on_the_structures_mesh": 0.0, "parting_Al1–F10_Å": 2.96, "bonded": "Al to 3 Mo; C to 1 Mo; F to 2 Mo"}, "after": {"eV_against_the_top_on_the_structures_mesh": -0.15, "parting_Al1–F10_Å": 4.58, "bonded": "Al to 4 Mo; C to 1 Mo; F to 3 Mo"}}, "at_the_top": {"bonds_to_the_slab_Å": {"Al1–Mo(s)": [2.64, 2.73, 3.1], "C6–Mo(s)": [2.52], "F10–Mo(s)": [2.14, 2.27]}, "own_bonds_Å": {"Al1–C2": 1.96, "Al1–C6": 2.05}, "bader_charge_e": -0.51, "bader_charges_e": {"Al1": 1.64, "C2": -0.71, "C6": -0.74, "F10": -0.74}, "work_function_eV": {"clean": 4.84, "with_it": 4.53}, "d_band_centre_of_the_bonded_atoms_when_clean_eV": -0.21, "largest_move_of_a_slab_atom_Å": 0.13, "wavenumbers_cm-1": "54i 39 62 79 101 131 139 184 203 229 269 359 449 492 600 627 631 681 1159 1168 1285 1372 1390 1403 2691 2926 2931 2992 3003 3032", "structure_Å": "Al1 0.00 0.00 2.31; C2 -0.81 -0.28 4.07; H3 -0.66 0.60 4.72; H4 -1.89 -0.47 4.00; H5 -0.34 -1.14 4.57; C6 2.02 0.24 2.58; H7 1.96 1.01 3.37; H8 2.34 -0.71 3.03; H9 2.88 0.60 1.97; F10 0.97 -2.71 1.62; Mo(s) -0.34 -2.09 0.04; Mo(s) -1.19 0.43 -0.01; Mo(s) 1.55 0.50 0.12; Mo(s) 2.50 -2.20 0.02"}}, "notes": ["No barrier was sought between the gas and its adsorbed state."], "doubts": ["Some of these results are doubtful; see the notes after them."], "notes_on_the_results": {"doubts": ["Al(CH3)2F* has a pose 0.16 eV lower in rev-vdW-DF2 that counts as broken, though its Al–C distance is only 2.73 Å, so its energy depends on where a bond is taken to end."]}, "run_times": ["a search for a fragment's poses with the learned potential PET-MAD (74 atoms): 434 s on 16 vCPUs (AMD EPYC).", "a search for a step's saddles with the learned potential PET-MAD (74 atoms): 560 s on 16 vCPUs (AMD EPYC).", "rev-vdW-DF2 search for a saddle and its ends in our DFT code, with the learned potential PET-MAD choosing the steps, 2 runs (74 atoms): 264 to 2,188 s each on 16 vCPUs (AMD EPYC, Intel Xeon).", "rev-vdW-DF2 relaxation of a slab in our DFT code (64 atoms): 29 s on 16 vCPUs (AMD EPYC).", "rev-vdW-DF2 single point on a slab in our DFT code, with a search for lower electronic states, 3 runs (64 to 74 atoms): 20 to 1,068 s each on 16 vCPUs (AMD EPYC, Intel Xeon).", "r²SCAN+rVV10 single point on a slab in our DFT code, with a search for lower electronic states, 2 runs (64 to 74 atoms): 166 to 761 s each on 16 vCPUs (AMD EPYC, Intel Xeon).", "optB88-vdW single point on a slab in our DFT code, with a search for lower electronic states, 2 runs (64 to 74 atoms): 41 to 68 s each on 16 vCPUs (AMD EPYC).", "RPBE single point on a slab in our DFT code, with a search for lower electronic states, 2 runs (64 to 74 atoms): 45 to 148 s each on 16 vCPUs (AMD EPYC, Intel Xeon).", "searches for saddles and their ends with a learned potential, and not DFT (74 atoms): 13 s on one shared H100.", "rev-vdW-DF2 force constants of an adsorbate by finite differences in our DFT code, 2 runs (74 atoms): 533 to 660 s each on 16 vCPUs (AMD EPYC, Intel Xeon)."]}